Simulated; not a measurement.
{"formula": "Ni3S4", "space_group": "Fd-3m", "property": "relaxed structure and ground state", "method": {"name": "r²SCAN", "program": "VASP 6.6.1", "in_general": "The crystal is relaxed with density functional theory in VASP, a plane-wave PAW code, using r²SCAN, a meta-GGA functional, with spin. DFT starts from a learned potential's guess (PET-MAD or PET-OMat) where that lies near the starting structure, and from the starting structure too where the guess goes far. A few collinear magnetic orders are tried wherever a moment survives, and the relaxation keeps the starting symmetry unless such an order lowers it. All this is at 0 K, for perfectly ordered crystals, without zero-point energy, spin–orbit coupling, a Hubbard U or long-range dispersion forces. VASP gives the energies, forces and stresses, and our own optimiser moves the atoms and the cell, with the stress corrected for the finite cutoff.", "caveats": ["In our tests r²SCAN made most magnetic metals' net moments too large, a few by over half. A weak moment can be several times too large, and even a large one may not be real.", "The ground state's runs didn't search the filling of the open d or f shell, so a state of lower energy, perhaps with a gap, may have been missed."]}, "notes": ["In our tests r²SCAN made most magnetic metals' net moments too large, a few by over half. A weak moment can be several times too large, and even a large one may not be real."], "structure": {"origin_choice": 2, "cell": {"a": 9.422}, "sites": [["Ni", "8a", 0.125, 0.125, 0.125], ["Ni", "16d", 0.5, 0.5, 0.5], ["S", "32e", 0.2582, 0.2582, 0.2582]], "relaxed_in": "r²SCAN", "starting_structure": "a measured one from the Crystallography Open Database", "before_relaxation": {"space_group": "Fd-3m", "origin_choice": 2, "cell": {"a": 9.457}, "sites": [["Ni", "8a", 0.125, 0.125, 0.125], ["Ni", "16d", 0.5, 0.5, 0.5], ["S", "32e", 0.26, 0.26, 0.26]]}}, "values": {"volume_Å3_per_atom": 14.94, "density_g_per_cm3": 4.83, "formation_energy_eV_per_atom": -0.487, "cohesive_energy_eV_per_atom": 4.15, "band_gap_eV": 0.0, "magnetic_order": "ferrimagnetic", "net_spin_moment_μB_per_formula_unit": 0.15, "largest_atomic_spin_moment_μB": 0.56}, "measured": ["Measured at an unlisted temperature: a = 9.457 Å (Arkiv for Mineralogi och Geologi 24, 1, 1947; COD 9009863). Cells that old were often given in kX units, and so may be 0.2% too short. The relaxed volume is 1.1% smaller. In the measured cell, the relaxed fractional coordinates put every atom within 0.03 Å of its measured place."], "notes_on_the_results": {"notes": ["Relaxed Ni₃S₄: space group Fd-3m, 14 atoms in the primitive cell, 14.94 Å³ per atom, 4.83 g/cm³", "Neighbours: Ni1 has 4 S at 2.17 Å [NiS₄ tetrahedron]. Ni2 has 6 S at 2.28 Å [NiS₆ octahedron, angles 86 to 94°]. S has 4 Ni (1 at 2.17 and 3 at 2.28 Å). The shortest Ni–Ni distance is 3.33 Å.", "Formation energy: −0.487 eV per atom, from ferromagnetic fcc Ni (space group Fm-3m) and orthorhombic S₈ (space group Fddd).", "Cohesive energy: 4.15 eV per atom, from free atoms. The elements' own are Ni 4.63, S 2.93. These all leave out spin–orbit coupling, which usually lowers a free atom's energy more than a bound one's, and so would probably lower the crystal's cohesive energy by up to about 0.05 eV per atom.", "Magnetism: ferrimagnetic, with a net moment of 0.15 μB per formula unit (μ₀M = 0.016 T). Spins are parallel out to 3.33 Å, and opposed in all of the Ni1–Ni2 pairs at 3.91 Å and in none of the Ni1–Ni1 pairs at 4.08 Å. The moments within atomic spheres, whose radii are about 0.4 of each atom's shortest bond and so grow with it, are Ni1 −0.56, Ni2 0.44 μB.", "This is the lowest state found from 11 collinear starts. On the structure relaxed from parallel spins, rougher runs with fewer k-points give the states these energies in meV per Ni, by the share of pairs that are opposed: this order (all of Ni1–Ni2 at 3.91 Å and none of Ni1–Ni1 at 4.08 Å), 0; all of Ni1–Ni2 at 3.91 Å and 1/4 of Ni1–Ni1 at 4.08 Å (0.2 μB on only half of the Ni), +7.5; parallel on Ni2 (0.2 μB on only 1/6 of the Ni), +12.4. Some spins of a parallel start turned over by themselves, so there is no relaxed parallel state to compare with. The list leaves out the state without moments, which lies at +12.9.", "Band gap (r²SCAN): none, so it is a metal. The density of states at the Fermi level, averaged over about 0.1 eV, is 0.42 per eV per atom. Its spin polarisation is 63%, in favour of the majority spin."]}, "run_times": {"this_calculation": ["VASP, r²SCAN single point, 9 runs (14 atoms, light settings): from 3.8 min (5×5×5 k-mesh) to 22 min (5×5×5 k-mesh, spin-polarised) on 4 vCPUs, summing to 98 min.", "VASP, r²SCAN single point, 5 runs (spin-polarised): from 4.5 min (14 atoms, 6×6×6 k-mesh) to 28 min (28 atoms, 64 k-points, light settings) on 16 vCPUs, summing to 70 min.", "The learned potential PET-OMat, finite-difference Hessian to precondition DFT's relaxation (14 atoms): 12 s on 4 vCPUs (AMD EPYC).", "VASP, r²SCAN relaxation (14 atoms, 5×5×5 k-mesh, spin-polarised, 3 steps): 12 min on 16 vCPUs (AMD EPYC).", "VASP, r²SCAN single point with band energies (14 atoms, 6×6×6 k-mesh, bands at 29 k-points, spin-polarised): 13 min on 16 vCPUs (AMD EPYC).", "Together these used 32 vCPU-hours."]}}